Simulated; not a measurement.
{"material": "amorphous P₀.₆Ga₀.₄O₂.₁ on 4H-SiC", "family": "amorphous insulators on GaN and silicon carbide", "design": {"channel": "4H-SiC", "host": "P", "guest": "Ga", "share": 0.4, "nitrogen": 0}, "what": "one periodic stack of amorphous P₀.₆Ga₀.₄O₂.₁ and 4H-SiC(0001), with two interfaces", "formula": "Ga14C120H24O83P20Si120", "method": "Quenched from the melt with the learned potential PET-MAD, and partly relaxed in r²SCAN with the channel's inner planes held. The barriers use this stack's line-up, HSE06 edges for the channel, and dielectric-dependent PBE0 edges for the vibrating glass. The channel is two mirrored halves, whose backs are capped with hydrogen and face each other across a gap.", "check_against_measurements": {"summary": "Barriers for holes were compared with 18 photoemission values from three groups, mostly of simple oxides on GaN. A change of insulator within one group's values was 0.63 eV off, against 1.03 eV for predicting no change, but among the metal oxides alone it was hardly better than predicting no change. Barriers for electrons failed the same check (1.6 eV off, no better than no change), and oxynitrides, the interface's own dipole and the other properties are unchecked.", "properties": {"barrier for holes": {"bar": "missed, with an error in a change of 0.63 eV, where 0.5 was allowed and predicting no change gives 1.03", "least_change_taken_as_resolved": "0.65 eV"}}, "failed": {"barrier for electrons": "an error in a change of 1.63 eV, against a bar of 0.50 and 1.60 for predicting no change"}}, "known_limit": "Against 12 measured cases on GaN and SiC, ten of this method's conduction edges were within about 0.8 eV, as often high as low. MgO's was about 3 eV too low, and that of an oxide of Al and Ti 1.5 eV too high. So a change in the barrier for electrons between insulators was no better than predicting none.", "caveats": ["By our own rule, a cell is partly crystallised if its cations' strongest Bragg peak is over half a perfect crystal's. Glassy ones have 0.15 to 0.4 of it, and some lie between.", "The hybrid's gaps of these glasses can miss those of real films by about 2 eV either way. Silica's is 9.9 eV against a measured 8.9 (Afanas'ev and Stesmans, 2000), and MgO's barriers on GaN are 2.3 eV for holes and 0.1 for electrons, against a measured 1.2 and 2.8 (Supardan and colleagues, 2019)."], "quench_ps": 13.8, "partly_crystallised": false, "strongest_bragg_peak_of_the_cations": 0.183, "barriers_ev": {"electrons": 3.235, "holes": 1.936}, "r2scan_gap_at_one_k_point_ev": 1.71, "largest_force_left_ev_angstrom": 0.377, "structure_from_learned_potential": {"lattice_angstrom": [[9.228, 5.328, 0.0], [-9.228, 5.328, 0.0], [0.0, 0.0, 47.212]], "sites_fractional": [["Si", 0.9996, 0.5048, 0.5818], ["Si", 0.1731, 0.8371, 0.5772], ["Si", 0.0004, 0.0022, 0.5795], ["Si", 0.1598, 0.3333, 0.5836], ["Si", 0.3353, 0.6722, 0.5796], ["Si", 0.3358, 0.1715, 0.5786], ["Si", 0.5003, 0.4972, 0.5805], ["Si", 0.6651, 0.8392, 0.5821], ["Si", 0.5016, 0.0025, 0.5779], ["Si", 0.6632, 0.3339, 0.5791], ["Si", 0.8358, 0.6768, 0.5807], ["Si", 0.8372, 0.1682, 0.582], ["C", 0.1664, 0.6663, 0.5664], ["C", 0.3364, 0.0056, 0.5654], ["C", 0.1667, 0.1701, 0.5679], ["C", 0.3325, 0.5011, 0.5696], ["C", 0.5004, 0.8355, 0.566], ["C", 0.5002, 0.3354, 0.565], ["C", 0.6653, 0.6696, 0.5685], ["C", 0.8336, 0.0009, 0.5671], ["C", 0.6696, 0.1692, 0.5677], ["C", 0.8325, 0.5049, 0.5688], ["C", 0.0041, 0.8367, 0.5667], ["C", 0.9988, 0.338, 0.5679], ["Si", 0.1663, 0.6656, 0.5267], ["Si", 0.334, 0.0013, 0.526], ["Si", 0.1663, 0.1676, 0.5274], ["Si", 0.3328, 0.4999, 0.528], ["Si", 0.5004, 0.8334, 0.5266], ["Si", 0.5, 0.3338, 0.5261], ["Si", 0.6662, 0.6671, 0.5277], ["Si", 0.8331, 0.0002, 0.5273], ["Si", 0.6676, 0.167, 0.5272], ["Si", 0.8333, 0.501, 0.5276], ["Si", 0.0004, 0.8338, 0.5267], ["Si", 0.9999, 0.3343, 0.5278], ["C", 0.1667, 0.5, 0.5139], ["C", 0.3333, 0.8333, 0.5139], ["C", 0.1667, 1.0, 0.5139], ["C", 0.3333, 0.3333, 0.5139], ["C", 0.5, 0.6667, 0.5139], ["C", 0.5, 0.1667, 0.5139], ["C", 0.6667, 0.5, 0.5139], ["C", 0.8333, 0.8333, 0.5139], ["C", 0.6667, 1.0, 0.5139], ["C", 0.8333, 0.3333, 0.5139], ["C", 0.0, 0.6667, 0.5139], ["C", 0.0, 0.1667, 0.5139], ["Si", 0.1667, 0.5, 0.4738], ["Si", 0.3333, 0.8333, 0.4738], ["Si", 0.1667, 1.0, 0.4738], ["Si", 0.3333, 0.3333, 0.4738], ["Si", 0.5, 0.6667, 0.4738], ["Si", 0.5, 0.1667, 0.4738], ["Si", 0.6667, 0.5, 0.4738], ["Si", 0.8333, 0.8333, 0.4738], ["Si", 0.6667, 1.0, 0.4738], ["Si", 0.8333, 0.3333, 0.4738], ["Si", 0.0, 0.6667, 0.4738], ["Si", 0.0, 0.1667, 0.4738], ["C", 0.1667, 0.6667, 0.4604], ["C", 0.3333, 0.0, 0.4604], ["C", 0.1667, 0.1667, 0.4604], ["C", 0.3333, 0.5, 0.4604], ["C", 0.5, 0.8333, 0.4604], ["C", 0.5, 0.3333, 0.4604], ["C", 0.6667, 0.6667, 0.4604], ["C", 0.8333, 0.0, 0.4604], ["C", 0.6667, 0.1667, 0.4604], ["C", 0.8333, 0.5, 0.4604], ["C", 0.0, 0.8333, 0.4604], ["C", 0.0, 0.3333, 0.4604], ["Si", 0.1667, 0.6667, 0.4204], ["Si", 0.3333, 0.0, 0.4204], ["Si", 0.1667, 0.1667, 0.4204], ["Si", 0.3333, 0.5, 0.4204], ["Si", 0.5, 0.8333, 0.4204], ["Si", 0.5, 0.3333, 0.4204], ["Si", 0.6667, 0.6667, 0.4204], ["Si", 0.8333, 0.0, 0.4204], ["Si", 0.6667, 0.1667, 0.4204], ["Si", 0.8333, 0.5, 0.4204], ["Si", 0.0, 0.8333, 0.4204], ["Si", 0.0, 0.3333, 0.4204], ["C", 1.0, 0.5, 0.4072], ["C", 0.1667, 0.8333, 0.4072], ["C", 0.0, 0.0, 0.4072], ["C", 0.1667, 0.3333, 0.4072], ["C", 0.3333, 0.6667, 0.4072], ["C", 0.3333, 0.1667, 0.4072], ["C", 0.5, 0.5, 0.4072], ["C", 0.6667, 0.8333, 0.4072], ["C", 0.5, 1.0, 0.4072], ["C", 0.6667, 0.3333, 0.4072], ["C", 0.8333, 0.6667, 0.4072], ["C", 0.8333, 0.1667, 0.4072], ["Si", 1.0, 0.5, 0.3671], ["Si", 0.1667, 0.8333, 0.3671], ["Si", 0.0, 0.0, 0.3671], ["Si", 0.1667, 0.3333, 0.3671], ["Si", 0.3333, 0.6667, 0.3671], ["Si", 0.3333, 0.1667, 0.3671], ["Si", 0.5, 0.5, 0.3671], ["Si", 0.6667, 0.8333, 0.3671], ["Si", 0.5, 1.0, 0.3671], ["Si", 0.6667, 0.3333, 0.3671], ["Si", 0.8333, 0.6667, 0.3671], ["Si", 0.8333, 0.1667, 0.3671], ["C", 0.1667, 0.6667, 0.3538], ["C", 0.3333, 0.0, 0.3538], ["C", 0.1667, 0.1667, 0.3538], ["C", 0.3333, 0.5, 0.3538], ["C", 0.5, 0.8333, 0.3538], ["C", 0.5, 0.3333, 0.3538], ["C", 0.6667, 0.6667, 0.3538], ["C", 0.8333, 0.0, 0.3538], ["C", 0.6667, 0.1667, 0.3538], ["C", 0.8333, 0.5, 0.3538], ["C", 0.0, 0.8333, 0.3538], ["C", 0.0, 0.3333, 0.3538], ["H", 0.1667, 0.6667, 0.3311], ["H", 0.3333, 0.0, 0.3311], ["H", 0.1667, 0.1667, 0.3311], ["H", 0.3333, 0.5, 0.3311], ["H", 0.5, 0.8333, 0.3311], ["H", 0.5, 0.3333, 0.3311], ["H", 0.6667, 0.6667, 0.3311], ["H", 0.8333, 0.0, 0.3311], ["H", 0.6667, 0.1667, 0.3311], ["H", 0.8333, 0.5, 0.3311], ["H", 0.0, 0.8333, 0.3311], ["H", 0.0, 0.3333, 0.3311], ["Si", 0.996, 0.5014, 0.9985], ["Si", 0.1701, 0.8389, 0.0001], ["Si", 0.9994, 0.0041, 1.0], ["Si", 0.1623, 0.3316, 0.0008], ["Si", 0.3347, 0.6676, 0.0003], ["Si", 0.333, 0.1651, 0.0011], ["Si", 0.4997, 0.5041, 0.0004], ["Si", 0.6627, 0.8309, 0.0009], ["Si", 0.496, 0.0014, 0.0007], ["Si", 0.6676, 0.3369, 0.9988], ["Si", 0.8323, 0.6678, 0.9997], ["Si", 0.8351, 0.1683, 0.0005], ["C", 0.1669, 0.6684, 0.0116], ["C", 0.3331, 0.0014, 0.0152], ["C", 0.1668, 0.1674, 0.0136], ["C", 0.3304, 0.499, 0.0132], ["C", 0.4986, 0.8354, 0.0136], ["C", 0.499, 0.3354, 0.0122], ["C", 0.666, 0.6676, 0.014], ["C", 0.8306, 0.9987, 0.0132], ["C", 0.6664, 0.1676, 0.012], ["C", 0.8325, 0.5017, 0.0138], ["C", 0.001, 0.837, 0.0121], ["C", 0.9988, 0.336, 0.0136], ["Si", 0.1665, 0.6668, 0.0527], ["Si", 0.3331, 1.0, 0.0542], ["Si", 0.1667, 0.1666, 0.0536], ["Si", 0.3326, 0.4996, 0.0534], ["Si", 0.4996, 0.8338, 0.0535], ["Si", 0.5002, 0.3342, 0.053], ["Si", 0.6667, 0.6666, 0.0536], ["Si", 0.8327, 0.9994, 0.0534], ["Si", 0.6669, 0.1671, 0.0529], ["Si", 0.8331, 0.5001, 0.0531], ["Si", 0.0003, 0.8341, 0.0529], ["Si", 0.9996, 0.3342, 0.0534], ["C", 0.1667, 0.5, 0.0665], ["C", 0.3333, 0.8333, 0.0665], ["C", 0.1667, 1.0, 0.0665], ["C", 0.3333, 0.3333, 0.0665], ["C", 0.5, 0.6667, 0.0665], ["C", 0.5, 0.1667, 0.0665], ["C", 0.6667, 0.5, 0.0665], ["C", 0.8333, 0.8333, 0.0665], ["C", 0.6667, 1.0, 0.0665], ["C", 0.8333, 0.3333, 0.0665], ["C", 0.0, 0.6667, 0.0665], ["C", 0.0, 0.1667, 0.0665], ["Si", 0.1667, 0.5, 0.1067], ["Si", 0.3333, 0.8333, 0.1067], ["Si", 0.1667, 1.0, 0.1067], ["Si", 0.3333, 0.3333, 0.1067], ["Si", 0.5, 0.6667, 0.1067], ["Si", 0.5, 0.1667, 0.1067], ["Si", 0.6667, 0.5, 0.1067], ["Si", 0.8333, 0.8333, 0.1067], ["Si", 0.6667, 1.0, 0.1067], ["Si", 0.8333, 0.3333, 0.1067], ["Si", 0.0, 0.6667, 0.1067], ["Si", 0.0, 0.1667, 0.1067], ["C", 0.1667, 0.6667, 0.12], ["C", 0.3333, 0.0, 0.12], ["C", 0.1667, 0.1667, 0.12], ["C", 0.3333, 0.5, 0.12], ["C", 0.5, 0.8333, 0.12], ["C", 0.5, 0.3333, 0.12], ["C", 0.6667, 0.6667, 0.12], ["C", 0.8333, 0.0, 0.12], ["C", 0.6667, 0.1667, 0.12], ["C", 0.8333, 0.5, 0.12], ["C", 0.0, 0.8333, 0.12], ["C", 0.0, 0.3333, 0.12], ["Si", 0.1667, 0.6667, 0.16], ["Si", 0.3333, 0.0, 0.16], ["Si", 0.1667, 0.1667, 0.16], ["Si", 0.3333, 0.5, 0.16], ["Si", 0.5, 0.8333, 0.16], ["Si", 0.5, 0.3333, 0.16], ["Si", 0.6667, 0.6667, 0.16], ["Si", 0.8333, 0.0, 0.16], ["Si", 0.6667, 0.1667, 0.16], ["Si", 0.8333, 0.5, 0.16], ["Si", 0.0, 0.8333, 0.16], ["Si", 0.0, 0.3333, 0.16], ["C", 1.0, 0.5, 0.1732], ["C", 0.1667, 0.8333, 0.1732], ["C", 0.0, 0.0, 0.1732], ["C", 0.1667, 0.3333, 0.1732], ["C", 0.3333, 0.6667, 0.1732], ["C", 0.3333, 0.1667, 0.1732], ["C", 0.5, 0.5, 0.1732], ["C", 0.6667, 0.8333, 0.1732], ["C", 0.5, 1.0, 0.1732], ["C", 0.6667, 0.3333, 0.1732], ["C", 0.8333, 0.6667, 0.1732], ["C", 0.8333, 0.1667, 0.1732], ["Si", 1.0, 0.5, 0.2133], ["Si", 0.1667, 0.8333, 0.2133], ["Si", 0.0, 0.0, 0.2133], ["Si", 0.1667, 0.3333, 0.2133], ["Si", 0.3333, 0.6667, 0.2133], ["Si", 0.3333, 0.1667, 0.2133], ["Si", 0.5, 0.5, 0.2133], ["Si", 0.6667, 0.8333, 0.2133], ["Si", 0.5, 1.0, 0.2133], ["Si", 0.6667, 0.3333, 0.2133], ["Si", 0.8333, 0.6667, 0.2133], ["Si", 0.8333, 0.1667, 0.2133], ["C", 0.1667, 0.6667, 0.2267], ["C", 0.3333, 0.0, 0.2267], ["C", 0.1667, 0.1667, 0.2267], ["C", 0.3333, 0.5, 0.2267], ["C", 0.5, 0.8333, 0.2267], ["C", 0.5, 0.3333, 0.2267], ["C", 0.6667, 0.6667, 0.2267], ["C", 0.8333, 0.0, 0.2267], ["C", 0.6667, 0.1667, 0.2267], ["C", 0.8333, 0.5, 0.2267], ["C", 0.0, 0.8333, 0.2267], ["C", 0.0, 0.3333, 0.2267], ["H", 0.1667, 0.6667, 0.2493], ["H", 0.3333, 0.0, 0.2493], ["H", 0.1667, 0.1667, 0.2493], ["H", 0.3333, 0.5, 0.2493], ["H", 0.5, 0.8333, 0.2493], ["H", 0.5, 0.3333, 0.2493], ["H", 0.6667, 0.6667, 0.2493], ["H", 0.8333, 0.0, 0.2493], ["H", 0.6667, 0.1667, 0.2493], ["H", 0.8333, 0.5, 0.2493], ["H", 0.0, 0.8333, 0.2493], ["H", 0.0, 0.3333, 0.2493], ["Ga", 0.7793, 0.8355, 0.8621], ["P", 0.5045, 0.6183, 0.6834], ["O", 0.6355, 0.806, 0.966], ["P", 0.0142, 0.3156, 0.7274], ["O", 0.4996, 0.3111, 0.6587], ["O", 0.8321, 0.7957, 0.8231], ["O", 0.0049, 0.5328, 0.6164], ["O", 0.4366, 0.1817, 0.741], ["O", 0.0948, 0.6301, 0.6663], ["O", 0.4274, 0.3688, 0.8339], ["O", 0.3427, 0.8665, 0.6563], ["O", 0.8435, 0.8899, 0.7369], ["O", 0.2996, 0.3068, 0.7128], ["O", 0.8354, 0.8611, 0.6564], ["O", 0.5785, 0.7982, 0.7512], ["O", 0.4988, 0.4607, 0.615], ["Ga", 0.3021, 0.2309, 0.7557], ["O", 0.8393, 0.1593, 0.6157], ["O", 0.9808, 0.473, 0.8528], ["O", 0.8, 0.5278, 0.9112], ["Ga", 0.9808, 0.2303, 0.6446], ["O", 0.0043, 0.7201, 0.8476], ["O", 0.7157, 0.6783, 0.8843], ["O", 0.3376, 0.0132, 0.9209], ["P", 0.0668, 0.1143, 0.8601], ["O", 0.1464, 0.0348, 0.7588], ["O", 0.1978, 0.8687, 0.9653], ["O", 0.9422, 0.9855, 0.8762], ["O", 0.1456, 0.4271, 0.7074], ["O", 0.5399, 0.0328, 0.7021], ["P", 0.9103, 0.5585, 0.8436], ["O", 0.3222, 0.5661, 0.7644], ["P", 0.443, 0.2422, 0.8214], ["O", 0.1384, 0.3218, 0.617], ["O", 0.0039, 0.7766, 0.7451], ["Ga", 0.7199, 0.5239, 0.6832], ["O", 0.6721, 0.3451, 0.9648], ["O", 0.059, 0.857, 0.6492], ["O", 0.0002, 0.0345, 0.9652], ["O", 0.1249, 0.2444, 0.6706], ["O", 0.4797, 0.4163, 0.7615], ["Ga", 0.688, 0.9051, 0.6532], ["O", 0.0532, 0.4088, 0.7564], ["O", 0.984, 0.5029, 0.9643], ["O", 0.8272, 0.2741, 0.8086], ["O", 0.9977, 0.177, 0.921], ["O", 0.3613, 0.1885, 0.6136], ["O", 0.469, 0.0016, 0.9659], ["Ga", 0.8256, 0.5071, 0.9494], ["O", 0.7939, 0.0827, 0.6702], ["P", 0.7299, 0.9217, 0.7526], ["O", 0.1488, 0.4692, 0.8052], ["O", 0.6512, 0.8446, 0.6156], ["O", 0.3627, 0.6683, 0.9655], ["O", 0.8335, 0.5287, 0.6533], ["P", 0.756, 0.3597, 0.799], ["O", 0.7391, 0.369, 0.7682], ["O", 0.6631, 0.8652, 0.8368], ["P", 0.9337, 0.8534, 0.635], ["P", 0.7015, 0.53, 0.8886], ["P", 0.1484, 0.8949, 0.7613], ["O", 0.7607, 0.4988, 0.8596], ["O", 0.1992, 0.1996, 0.8793], ["P", 0.1893, 0.4357, 0.7757], ["O", 0.339, 0.7069, 0.6148], ["O", 0.3616, 0.1681, 0.7958], ["O", 0.209, 0.845, 0.6115], ["O", 0.499, 0.5324, 0.9656], ["O", 0.1095, 0.0501, 0.8349], ["O", 0.8485, 0.7052, 0.7033], ["O", 0.3436, 0.4959, 0.6742], ["O", 0.61, 0.5905, 0.6666], ["O", 0.2178, 0.9498, 0.7016], ["P", 0.7004, 0.8085, 0.8094], ["O", 0.114, 0.8325, 0.7921], ["Ga", 0.3907, 0.2804, 0.8702], ["O", 0.528, 0.7657, 0.6736], ["O", 0.4808, 0.9823, 0.6131], ["Ga", 0.3883, 0.0208, 0.7201], ["Ga", 0.036, 0.8682, 0.8215], ["O", 0.1371, 0.3062, 0.966], ["P", 0.8515, 0.7431, 0.734], ["O", 0.5452, 0.4096, 0.8921], ["Ga", 0.5119, 0.5995, 0.7561], ["P", 0.5001, 0.6698, 0.9516], ["P", 0.4975, 0.3218, 0.628], ["Ga", 0.5975, 0.3657, 0.7418], ["O", 0.7452, 0.0604, 0.7431], ["O", 0.7346, 0.6356, 0.7531], ["O", 0.2777, 0.8864, 0.7516], ["P", 0.2284, 0.3551, 0.6917], ["O", 0.8781, 0.3093, 0.7159], ["O", 0.616, 0.3094, 0.8161], ["O", 0.0188, 0.1816, 0.7302], ["O", 0.7761, 0.9336, 0.7864], ["O", 0.9429, 0.3692, 0.6583], ["O", 0.3331, 0.1405, 0.9663], ["Ga", 0.7298, 0.1299, 0.7037], ["P", 0.9994, 0.1721, 0.9516], ["O", 0.8522, 0.717, 0.615], ["O", 0.6845, 0.3935, 0.709], ["P", 0.3432, 0.8483, 0.6254], ["O", 0.8617, 0.168, 0.9659], ["O", 0.83, 0.6652, 0.9657], ["P", 0.9671, 0.5145, 0.6496], ["O", 0.0102, 0.2115, 0.849], ["O", 0.42, 0.1494, 0.8486], ["O", 0.6345, 0.3251, 0.6137], ["O", 0.1945, 0.2969, 0.7773], ["O", 0.5174, 0.6021, 0.7146], ["Ga", 0.0028, 0.3472, 0.8278], ["O", 0.502, 0.6712, 0.921], ["P", 0.335, 0.0062, 0.9515], ["O", 0.8599, 0.5235, 0.8116], ["O", 0.9951, 0.9891, 0.6146], ["O", 0.5831, 0.67, 0.7982], ["Ga", 0.1656, 0.8217, 0.6752]]}, "structure_after_r2scan": {"lattice_angstrom": [[9.228, 5.328, 0.0], [-9.228, 5.328, 0.0], [0.0, 0.0, 47.212]], "sites_fractional": [["Si", 0.9974, 0.4976, 0.5816], ["Si", 0.1714, 0.8335, 0.5775], ["Si", 0.9977, 0.9959, 0.5804], ["Si", 0.1615, 0.3311, 0.5829], ["Si", 0.3344, 0.6695, 0.5801], ["Si", 0.3355, 0.1682, 0.579], ["Si", 0.5017, 0.4949, 0.581], ["Si", 0.6633, 0.8338, 0.5827], ["Si", 0.5005, 0.9988, 0.5784], ["Si", 0.6642, 0.3305, 0.5784], ["Si", 0.8373, 0.6712, 0.5808], ["Si", 0.8373, 0.164, 0.582], ["C", 0.1647, 0.6625, 0.5668], ["C", 0.3355, 0.0025, 0.5657], ["C", 0.1654, 0.1651, 0.5684], ["C", 0.3343, 0.4996, 0.5698], ["C", 0.4999, 0.8326, 0.5663], ["C", 0.4998, 0.3326, 0.5651], ["C", 0.6668, 0.6664, 0.5689], ["C", 0.8325, 0.9965, 0.5675], ["C", 0.6691, 0.1652, 0.5677], ["C", 0.8327, 0.5009, 0.5682], ["C", 0.0034, 0.8335, 0.5667], ["C", 0.9989, 0.3338, 0.5675], ["Si", 0.1659, 0.6649, 0.527], ["Si", 0.3338, 0.0009, 0.5263], ["Si", 0.1658, 0.1663, 0.5277], ["Si", 0.3334, 0.5, 0.5281], ["Si", 0.5004, 0.833, 0.5269], ["Si", 0.4998, 0.3334, 0.5262], ["Si", 0.6665, 0.6667, 0.528], ["Si", 0.8329, 0.9993, 0.5277], ["Si", 0.6675, 0.166, 0.5273], ["Si", 0.8334, 0.5004, 0.5275], ["Si", 0.0004, 0.8335, 0.5268], ["Si", 0.9997, 0.3334, 0.5278], ["C", 0.1667, 0.5, 0.5139], ["C", 0.3333, 0.8333, 0.5139], ["C", 0.1667, 1.0, 0.5139], ["C", 0.3333, 0.3333, 0.5139], ["C", 0.5, 0.6667, 0.5139], ["C", 0.5, 0.1667, 0.5139], ["C", 0.6667, 0.5, 0.5139], ["C", 0.8333, 0.8333, 0.5139], ["C", 0.6667, 1.0, 0.5139], ["C", 0.8333, 0.3333, 0.5139], ["C", 0.0, 0.6667, 0.5139], ["C", 0.0, 0.1667, 0.5139], ["Si", 0.1667, 0.5, 0.4738], ["Si", 0.3333, 0.8333, 0.4738], ["Si", 0.1667, 1.0, 0.4738], ["Si", 0.3333, 0.3333, 0.4738], ["Si", 0.5, 0.6667, 0.4738], ["Si", 0.5, 0.1667, 0.4738], ["Si", 0.6667, 0.5, 0.4738], ["Si", 0.8333, 0.8333, 0.4738], ["Si", 0.6667, 1.0, 0.4738], ["Si", 0.8333, 0.3333, 0.4738], ["Si", 0.0, 0.6667, 0.4738], ["Si", 0.0, 0.1667, 0.4738], ["C", 0.1667, 0.6667, 0.4604], ["C", 0.3333, 0.0, 0.4604], ["C", 0.1667, 0.1667, 0.4604], ["C", 0.3333, 0.5, 0.4604], ["C", 0.5, 0.8333, 0.4604], ["C", 0.5, 0.3333, 0.4604], ["C", 0.6667, 0.6667, 0.4604], ["C", 0.8333, 0.0, 0.4604], ["C", 0.6667, 0.1667, 0.4604], ["C", 0.8333, 0.5, 0.4604], ["C", 0.0, 0.8333, 0.4604], ["C", 0.0, 0.3333, 0.4604], ["Si", 0.1667, 0.6667, 0.4204], ["Si", 0.3333, 0.0, 0.4204], ["Si", 0.1667, 0.1667, 0.4204], ["Si", 0.3333, 0.5, 0.4204], ["Si", 0.5, 0.8333, 0.4204], ["Si", 0.5, 0.3333, 0.4204], ["Si", 0.6667, 0.6667, 0.4204], ["Si", 0.8333, 0.0, 0.4204], ["Si", 0.6667, 0.1667, 0.4204], ["Si", 0.8333, 0.5, 0.4204], ["Si", 0.0, 0.8333, 0.4204], ["Si", 0.0, 0.3333, 0.4204], ["C", 1.0, 0.5, 0.4072], ["C", 0.1667, 0.8333, 0.4072], ["C", 0.0, 0.0, 0.4072], ["C", 0.1667, 0.3333, 0.4072], ["C", 0.3333, 0.6667, 0.4072], ["C", 0.3333, 0.1667, 0.4072], ["C", 0.5, 0.5, 0.4072], ["C", 0.6667, 0.8333, 0.4072], ["C", 0.5, 1.0, 0.4072], ["C", 0.6667, 0.3333, 0.4072], ["C", 0.8333, 0.6667, 0.4072], ["C", 0.8333, 0.1667, 0.4072], ["Si", 1.0, 0.5, 0.3671], ["Si", 0.1667, 0.8333, 0.3671], ["Si", 0.0, 0.0, 0.3671], ["Si", 0.1667, 0.3333, 0.3671], ["Si", 0.3333, 0.6667, 0.3671], ["Si", 0.3333, 0.1667, 0.3671], ["Si", 0.5, 0.5, 0.3671], ["Si", 0.6667, 0.8333, 0.3671], ["Si", 0.5, 1.0, 0.3671], ["Si", 0.6667, 0.3333, 0.3671], ["Si", 0.8333, 0.6667, 0.3671], ["Si", 0.8333, 0.1667, 0.3671], ["C", 0.1667, 0.6667, 0.3538], ["C", 0.3333, 0.0, 0.3538], ["C", 0.1667, 0.1667, 0.3538], ["C", 0.3333, 0.5, 0.3538], ["C", 0.5, 0.8333, 0.3538], ["C", 0.5, 0.3333, 0.3538], ["C", 0.6667, 0.6667, 0.3538], ["C", 0.8333, 0.0, 0.3538], ["C", 0.6667, 0.1667, 0.3538], ["C", 0.8333, 0.5, 0.3538], ["C", 0.0, 0.8333, 0.3538], ["C", 0.0, 0.3333, 0.3538], ["H", 0.1667, 0.6667, 0.3311], ["H", 0.3333, 0.0, 0.3311], ["H", 0.1667, 0.1667, 0.3311], ["H", 0.3333, 0.5, 0.3311], ["H", 0.5, 0.8333, 0.3311], ["H", 0.5, 0.3333, 0.3311], ["H", 0.6667, 0.6667, 0.3311], ["H", 0.8333, 0.0, 0.3311], ["H", 0.6667, 0.1667, 0.3311], ["H", 0.8333, 0.5, 0.3311], ["H", 0.0, 0.8333, 0.3311], ["H", 0.0, 0.3333, 0.3311], ["Si", 0.9974, 0.5017, 0.9988], ["Si", 0.171, 0.8411, 0.999], ["Si", 0.9995, 0.0047, 0.9999], ["Si", 0.1624, 0.3324, 0.0007], ["Si", 0.3359, 0.6686, 0.9997], ["Si", 0.3337, 0.1684, 0.0015], ["Si", 0.5009, 0.5056, 0.0002], ["Si", 0.6641, 0.8324, 0.0009], ["Si", 0.497, 0.0034, 0.0002], ["Si", 0.6681, 0.3374, 0.9992], ["Si", 0.8329, 0.6677, 0.9995], ["Si", 0.8356, 0.1692, 0.0005], ["C", 0.1685, 0.6707, 0.011], ["C", 0.3335, 0.0027, 0.0147], ["C", 0.167, 0.1684, 0.0136], ["C", 0.3309, 0.4998, 0.0129], ["C", 0.4992, 0.8371, 0.0132], ["C", 0.4999, 0.3371, 0.0124], ["C", 0.6673, 0.6688, 0.0139], ["C", 0.8313, 0.9998, 0.0132], ["C", 0.6668, 0.1678, 0.012], ["C", 0.8335, 0.5024, 0.0139], ["C", 0.0019, 0.8377, 0.0116], ["C", 0.9995, 0.3365, 0.0137], ["Si", 0.167, 0.6675, 0.0525], ["Si", 0.3331, 0.9999, 0.0539], ["Si", 0.1667, 0.1667, 0.0535], ["Si", 0.3324, 0.4995, 0.0532], ["Si", 0.4997, 0.8343, 0.0533], ["Si", 0.5003, 0.3347, 0.053], ["Si", 0.667, 0.6666, 0.0534], ["Si", 0.8326, 0.9994, 0.0533], ["Si", 0.667, 0.1668, 0.0529], ["Si", 0.8332, 0.5001, 0.0532], ["Si", 0.0005, 0.8342, 0.0527], ["Si", 0.9997, 0.3342, 0.0533], ["C", 0.1667, 0.5, 0.0665], ["C", 0.3333, 0.8333, 0.0665], ["C", 0.1667, 1.0, 0.0665], ["C", 0.3333, 0.3333, 0.0665], ["C", 0.5, 0.6667, 0.0665], ["C", 0.5, 0.1667, 0.0665], ["C", 0.6667, 0.5, 0.0665], ["C", 0.8333, 0.8333, 0.0665], ["C", 0.6667, 1.0, 0.0665], ["C", 0.8333, 0.3333, 0.0665], ["C", 0.0, 0.6667, 0.0665], ["C", 0.0, 0.1667, 0.0665], ["Si", 0.1667, 0.5, 0.1067], ["Si", 0.3333, 0.8333, 0.1067], ["Si", 0.1667, 1.0, 0.1067], ["Si", 0.3333, 0.3333, 0.1067], ["Si", 0.5, 0.6667, 0.1067], ["Si", 0.5, 0.1667, 0.1067], ["Si", 0.6667, 0.5, 0.1067], ["Si", 0.8333, 0.8333, 0.1067], ["Si", 0.6667, 1.0, 0.1067], ["Si", 0.8333, 0.3333, 0.1067], ["Si", 0.0, 0.6667, 0.1067], ["Si", 0.0, 0.1667, 0.1067], ["C", 0.1667, 0.6667, 0.12], ["C", 0.3333, 0.0, 0.12], ["C", 0.1667, 0.1667, 0.12], ["C", 0.3333, 0.5, 0.12], ["C", 0.5, 0.8333, 0.12], ["C", 0.5, 0.3333, 0.12], ["C", 0.6667, 0.6667, 0.12], ["C", 0.8333, 0.0, 0.12], ["C", 0.6667, 0.1667, 0.12], ["C", 0.8333, 0.5, 0.12], ["C", 0.0, 0.8333, 0.12], ["C", 0.0, 0.3333, 0.12], ["Si", 0.1667, 0.6667, 0.16], ["Si", 0.3333, 0.0, 0.16], ["Si", 0.1667, 0.1667, 0.16], ["Si", 0.3333, 0.5, 0.16], ["Si", 0.5, 0.8333, 0.16], ["Si", 0.5, 0.3333, 0.16], ["Si", 0.6667, 0.6667, 0.16], ["Si", 0.8333, 0.0, 0.16], ["Si", 0.6667, 0.1667, 0.16], ["Si", 0.8333, 0.5, 0.16], ["Si", 0.0, 0.8333, 0.16], ["Si", 0.0, 0.3333, 0.16], ["C", 1.0, 0.5, 0.1732], ["C", 0.1667, 0.8333, 0.1732], ["C", 0.0, 0.0, 0.1732], ["C", 0.1667, 0.3333, 0.1732], ["C", 0.3333, 0.6667, 0.1732], ["C", 0.3333, 0.1667, 0.1732], ["C", 0.5, 0.5, 0.1732], ["C", 0.6667, 0.8333, 0.1732], ["C", 0.5, 1.0, 0.1732], ["C", 0.6667, 0.3333, 0.1732], ["C", 0.8333, 0.6667, 0.1732], ["C", 0.8333, 0.1667, 0.1732], ["Si", 1.0, 0.5, 0.2133], ["Si", 0.1667, 0.8333, 0.2133], ["Si", 0.0, 0.0, 0.2133], ["Si", 0.1667, 0.3333, 0.2133], ["Si", 0.3333, 0.6667, 0.2133], ["Si", 0.3333, 0.1667, 0.2133], ["Si", 0.5, 0.5, 0.2133], ["Si", 0.6667, 0.8333, 0.2133], ["Si", 0.5, 1.0, 0.2133], ["Si", 0.6667, 0.3333, 0.2133], ["Si", 0.8333, 0.6667, 0.2133], ["Si", 0.8333, 0.1667, 0.2133], ["C", 0.1667, 0.6667, 0.2267], ["C", 0.3333, 0.0, 0.2267], ["C", 0.1667, 0.1667, 0.2267], ["C", 0.3333, 0.5, 0.2267], ["C", 0.5, 0.8333, 0.2267], ["C", 0.5, 0.3333, 0.2267], ["C", 0.6667, 0.6667, 0.2267], ["C", 0.8333, 0.0, 0.2267], ["C", 0.6667, 0.1667, 0.2267], ["C", 0.8333, 0.5, 0.2267], ["C", 0.0, 0.8333, 0.2267], ["C", 0.0, 0.3333, 0.2267], ["H", 0.1667, 0.6667, 0.2493], ["H", 0.3333, 0.0, 0.2493], ["H", 0.1667, 0.1667, 0.2493], ["H", 0.3333, 0.5, 0.2493], ["H", 0.5, 0.8333, 0.2493], ["H", 0.5, 0.3333, 0.2493], ["H", 0.6667, 0.6667, 0.2493], ["H", 0.8333, 0.0, 0.2493], ["H", 0.6667, 0.1667, 0.2493], ["H", 0.8333, 0.5, 0.2493], ["H", 0.0, 0.8333, 0.2493], ["H", 0.0, 0.3333, 0.2493], ["Ga", 0.7562, 0.7667, 0.8656], ["P", 0.4805, 0.5731, 0.6863], ["O", 0.6391, 0.8088, 0.966], ["P", 0.0187, 0.2461, 0.7294], ["O", 0.5138, 0.3033, 0.6582], ["O", 0.8213, 0.7248, 0.8279], ["O", 0.9907, 0.5049, 0.6164], ["O", 0.4143, 0.1076, 0.7485], ["O", 0.0918, 0.6144, 0.6636], ["O", 0.4328, 0.2862, 0.8468], ["O", 0.3368, 0.8617, 0.6571], ["O", 0.8321, 0.8169, 0.7387], ["O", 0.3088, 0.2454, 0.7034], ["O", 0.8177, 0.8231, 0.6565], ["O", 0.5729, 0.7362, 0.7555], ["O", 0.5061, 0.4589, 0.6157], ["Ga", 0.2941, 0.1507, 0.7703], ["O", 0.8432, 0.1551, 0.6157], ["O", 0.9458, 0.372, 0.8571], ["O", 0.8038, 0.5042, 0.9121], ["Ga", 0.9911, 0.2235, 0.6423], ["O", 0.9809, 0.6255, 0.8527], ["O", 0.6664, 0.5909, 0.8824], ["O", 0.3475, 0.0401, 0.9204], ["P", 0.0533, 0.0313, 0.8649], ["O", 0.1295, 0.9546, 0.7695], ["O", 0.2022, 0.8788, 0.9637], ["O", 0.9204, 0.9095, 0.8814], ["O", 0.1457, 0.3606, 0.7092], ["O", 0.5256, 0.9694, 0.7112], ["P", 0.883, 0.4652, 0.8483], ["O", 0.3125, 0.4986, 0.7718], ["P", 0.4373, 0.1604, 0.8324], ["O", 0.1461, 0.3236, 0.6163], ["O", 0.9786, 0.699, 0.7524], ["Ga", 0.6929, 0.4529, 0.6849], ["O", 0.6723, 0.3432, 0.9653], ["O", 0.0594, 0.855, 0.6517], ["O", 0.9998, 0.0344, 0.9652], ["O", 0.1099, 0.1992, 0.6674], ["O", 0.4548, 0.3468, 0.763], ["Ga", 0.6671, 0.8635, 0.6554], ["O", 0.0526, 0.3371, 0.7588], ["O", 0.9871, 0.5014, 0.9647], ["O", 0.8153, 0.1915, 0.809], ["O", 0.9965, 0.1746, 0.9208], ["O", 0.3642, 0.1875, 0.614], ["O", 0.4705, 0.0092, 0.9649], ["Ga", 0.8284, 0.5024, 0.9499], ["O", 0.7622, 0.0376, 0.6723], ["P", 0.7268, 0.8551, 0.7558], ["O", 0.1232, 0.3965, 0.8092], ["O", 0.6446, 0.8314, 0.6162], ["O", 0.3666, 0.6709, 0.9649], ["O", 0.8225, 0.4933, 0.655], ["P", 0.7323, 0.2704, 0.8031], ["O", 0.6993, 0.2856, 0.7735], ["O", 0.653, 0.8006, 0.8381], ["P", 0.9299, 0.8364, 0.6363], ["P", 0.6802, 0.461, 0.8913], ["P", 0.1262, 0.8114, 0.7683], ["O", 0.7344, 0.4113, 0.8642], ["O", 0.1807, 0.1181, 0.8849], ["P", 0.1769, 0.3653, 0.781], ["O", 0.3349, 0.7039, 0.6152], ["O", 0.3506, 0.1005, 0.8061], ["O", 0.2036, 0.8405, 0.612], ["O", 0.5015, 0.5346, 0.9653], ["O", 0.0999, 0.9564, 0.8427], ["O", 0.8541, 0.6373, 0.7057], ["O", 0.3311, 0.4512, 0.6721], ["O", 0.6077, 0.5596, 0.6757], ["O", 0.1972, 0.8867, 0.7085], ["P", 0.6948, 0.7384, 0.812], ["O", 0.0967, 0.7401, 0.7983], ["Ga", 0.3766, 0.1738, 0.8835], ["O", 0.5051, 0.7175, 0.6741], ["O", 0.4757, 0.9778, 0.6135], ["Ga", 0.3657, 0.9471, 0.727], ["Ga", 0.0188, 0.7776, 0.8276], ["O", 0.1361, 0.3057, 0.9658], ["P", 0.8384, 0.6696, 0.7358], ["O", 0.5382, 0.3331, 0.9009], ["Ga", 0.4933, 0.5337, 0.7576], ["P", 0.5051, 0.6729, 0.9513], ["P", 0.5046, 0.3183, 0.6276], ["Ga", 0.5708, 0.2935, 0.7435], ["O", 0.7497, 0.9972, 0.7468], ["O", 0.706, 0.5562, 0.7512], ["O", 0.2546, 0.8061, 0.7568], ["P", 0.2256, 0.3003, 0.6887], ["O", 0.881, 0.2405, 0.7189], ["O", 0.602, 0.2037, 0.8241], ["O", 0.0314, 0.1165, 0.7327], ["O", 0.7783, 0.8622, 0.7891], ["O", 0.9491, 0.3504, 0.6598], ["O", 0.3356, 0.1495, 0.9664], ["Ga", 0.7153, 0.0709, 0.7081], ["P", 0.9986, 0.1714, 0.9514], ["O", 0.863, 0.7016, 0.6154], ["O", 0.6627, 0.3211, 0.7109], ["P", 0.3381, 0.8444, 0.6261], ["O", 0.8615, 0.168, 0.9658], ["O", 0.8322, 0.6617, 0.9655], ["P", 0.9606, 0.4895, 0.6498], ["O", 0.0016, 0.125, 0.8502], ["O", 0.4048, 0.0546, 0.8576], ["O", 0.6377, 0.3194, 0.6129], ["O", 0.1814, 0.2262, 0.7852], ["O", 0.4593, 0.5504, 0.7176], ["Ga", 0.9827, 0.2603, 0.8309], ["O", 0.5111, 0.6773, 0.9207], ["P", 0.3397, 0.0196, 0.9514], ["O", 0.8319, 0.4334, 0.8164], ["O", 0.9853, 0.9728, 0.6156], ["O", 0.582, 0.599, 0.8006], ["Ga", 0.1535, 0.7975, 0.6766]]}, "definitions": "The barrier for holes is the channel's valence edge less the insulator's, and that for electrons is the insulator's conduction edge less the channel's. By our own rule, the glass's valence edge passes over one filled level for every 20 anions, which in oxides usually puts it 0.2 to 0.7 eV under the highest, and with nitrogen can put it further. Its conduction edge passes over up to as many empty levels that are spread over fewer than ten atoms.", "run_times": ["r²SCAN and HSE06 on the channel's crystal (8 atoms): 8 s on 16 vCPUs (Intel Xeon).", "melt, quench and vibrations of the glass with PET-MAD, 6 runs (118 atoms): 2,053 to 2,282 s each on 4 vCPUs (AMD EPYC).", "r²SCAN relaxation of the glass in the DFT code, 6 runs (118 atoms): 238 to 796 s each on 16 vCPUs (AMD EPYC, Intel Xeon).", "levels of the glass in the DFT code, once with HSE06 and twice with dielectric-dependent PBE0, 6 runs (118 atoms): 282 to 841 s each on 16 vCPUs (AMD EPYC, Intel Xeon).", "melt and quench of the insulator on the channel with PET-MAD, 10 runs (285 atoms): 935 to 1,961 s each on 16 vCPUs (AMD EPYC).", "r²SCAN relaxation of the stack in the DFT code, 10 runs (381 atoms): 214 to 496 s each on 16 vCPUs (AMD EPYC, Intel Xeon)."]}